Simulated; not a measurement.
{"formula": "Pd2Cu3", "space_group": "C2/m", "property": "orbital make-up of the electronic states", "method": {"name": "r²SCAN, with Löwdin's projections of the states", "program": "our DFT code", "known_error": "In our tests on 61 crystals, our DFT code and VASP agreed within 0.05 eV on a centre and 1 point on a share nine times in ten, but another choice of orbitals often changes a share by 10 to 60% of itself, and typically moves a centre by 0.1 eV, or by 0.3 for an early metal's d and 0.7 for a metal's p."}, "notes": ["Our DFT code projects the states on free atoms' orbitals, made orthogonal by Löwdin's method, and our own script averages over energy, so counts and shares are approximate.", "A shell's centre is the mean energy of the middle 80% of its filled states, over all its element's atoms, and its marks are the means around their 10% and 90% points. Its count includes its share of the bonds, so a formally empty shell has one too.", "Energies are from the Fermi level, and states are counted down to −12 eV. A shell may have gaps between its marks, so its centre is a mean and needn't be a level. Weight in a distant band can pull a mark far out, and the centre too.", "Densities of states are of both spins, and are converged to about 5%, except beside narrow peaks and in dips. Those at the Fermi level are averaged over about 0.1 eV, so beside a steep edge they take in its tail."], "caution": "Some of these results are doubtful; see the notes after them.", "values": {"filled_shells": {"Pd 4d": {"electrons_per_atom": 9.5, "centre_eV": -2.84, "lower_mark_eV": -4.9, "upper_mark_eV": -0.8}, "Cu 3d": {"electrons_per_atom": 9.8, "centre_eV": -2.45, "lower_mark_eV": -4.1, "upper_mark_eV": -1.1}}, "states_at_the_fermi_level_per_eV_per_atom": 0.31, "mean_states_per_eV_per_atom_in_ranges_from_the_fermi_level": {"−1.5 to 0 eV": 1.5, "−0.3 to 0 eV": 0.29, "0 to 0.3 eV": 0.31, "0 to 1.5 eV": 0.29}, "shares_at_the_fermi_level_percent": {"Pd 4d": 37, "Cu 3d": 21, "the rest": 42}, "states_at_the_fermi_level_per_eV_per_atom_of_its_element": {"Pd 4d": 0.29, "Cu 3d": 0.11}}, "structure": {"cell": {"a": 8.21, "b": 3.757, "c": 5.813, "beta": 133.76}, "sites": [["Pd", "4i", 0.4077, 0, 0.2002], ["Cu", "2a", 0, 0, 0], ["Cu", "4i", 0.1974, 0, 0.5943]], "relaxed_in": "r²SCAN", "starting_structure": "a calculated one from the Alexandria database"}, "ground_state": {"method": "r²SCAN", "program": "our DFT code", "energy_above_hull_meV_per_atom": 13, "magnetic_order": "none"}, "notes_on_the_results": {"notes": ["Within 1.5 eV of the Fermi level the density of states, per eV and atom and averaged over about 0.1 eV, is highest (2.68) at −1.45 eV. Within 1.5 eV of the Fermi level it is lowest (0.27) at +1.15 eV.", "The rest of the states lies in shells that aren't named, such as most elements' outer s, or in no orbital, as between the atoms. At the Fermi level it is so large that the named shells are a poor description. Most metals' empty p shells aren't projected on, so their neighbours' counts and shares take in part of that weight."]}, "run_times": {"this_property": ["Our DFT code, r²SCAN single point with density of states (5 atoms, 11×11×11 k-mesh, 21×21×21 k-mesh for the density of states): 43 s on 16 vCPUs (AMD EPYC)."]}}